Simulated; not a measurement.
{"formula": "Ba2Pd2Zn3", "space_group": "C2/m", "property": "plasma frequency and Fermi velocity", "method": {"name": "r²SCAN", "program": "The DFT code and BoltzTraP2 26.3.1", "known_error": "In our tests on 28 metals, its plasma frequencies missed the measured ones by 13% in the median and were mostly too high, most of all in the magnets Fe and FeSn, at 1.7 and 2.6 times the measured."}, "notes": ["BoltzTraP2 interpolated the bands from 947 irreducible k-points. The sums over the Fermi surface are at 300 K, without spin–orbit coupling. The plasma frequency is Drude's, unscreened. All electrons are taken to have one mean free path λ, which isn't calculated. Correlations that make electrons heavier are left out."], "values": {"plasma_frequency_eV": 3.63, "rms_fermi_velocity_1e5_m_per_s": 5.17, "resistivity_times_mean_free_path_1e-16_ohm_m2": 20.6, "lowest_plasma_frequency_eV": 3.05, "highest_plasma_frequency_eV": 4.22, "resistivity_times_mean_free_path_along_best_axis_1e-16_ohm_m2": 16.7, "resistivity_times_mean_free_path_along_worst_axis_1e-16_ohm_m2": 26.8}, "structure": {"cell": {"a": 11.486, "b": 4.153, "c": 7.906, "beta": 118.74}, "sites": [["Ba", "4i", 0.3668, 0, 0.2455], ["Pd", "4i", 0.3775, 0, 0.7968], ["Zn", "2a", 0, 0, 0], ["Zn", "4i", 0.165, 0, 0.4331]], "relaxed_in": "r²SCAN", "starting_structure": "a calculated one from the Alexandria database"}, "ground_state": {"method": "r²SCAN", "program": "dft", "energy_above_hull_meV_per_atom": 20, "magnetic_order": "none"}, "notes_on_the_results": {"notes": ["The plasma frequency is 4.22 eV along b, 3.52 at 16° from the normal to the bc plane and 3.05 at 16° from c, with a root mean square of 3.63. On their own k-mesh, these sums have 0.45 states per eV and atom at the Fermi level.", "The resistivity times λ is 16.7 × 10⁻¹⁶ Ω m² along b, 20.5 at 14° from the normal to the bc plane and 26.8 at 14° from c, with a harmonic mean of 20.6."]}, "run_times": {"this_property": ["r²SCAN single point with band energies, 5 runs (7 atoms, 288 k-points): from 9 s (bands at 128 k-points) to 21 s (bands at 947 k-points) on 16 vCPUs (AMD EPYC), summing to 70 s.", "BoltzTraP2, band interpolation and Boltzmann transport, 3 runs (7 atoms, 4 bands): from 5 s (128 irreducible k-points) to 9 s (947 irreducible k-points) on 4 vCPUs (AMD EPYC), summing to 20 s.", "Together these used 20 vCPU-minutes."]}}